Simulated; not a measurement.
{"title": "Diffusion of Mo through CsCl-type RuSi, by Si vacancies", "series": ["Guests in CsCl-type RuSi, on the Si site", "Mo in silicides, on a non-metal's site"], "method": "Plane-wave PAW DFT in our DFT code, in a neutral periodic cell of the ideal crystal, of fixed size, at 0 K, with no zero-point energy or spin–orbit coupling. The learned potential PET-OMat-S 1.0 proposed starting structures, and gives none of the values. r²SCAN relaxed them with quicker settings: a 2×2×2 k-mesh, a smearing of 0.2 eV, coarser grids, larger cores for a host's late metals, and plane waves that fade out around 390 eV. r²SCAN's energies are single points at those structures, on a 6×6×6 mesh (interpolated from a coarser one) with that cutoff at 450 eV and a search for lower electronic and magnetic states, and are extrapolated from a smearing of 0.1 eV to none. PBEsol, RPBE and optB86b-vdW gave single points on the coarse mesh, with spin only where r²SCAN has moments and with those structures stretched to each one's own lattice, and take r²SCAN's correction for the mesh.", "search": "The potential found 15 forms and tried 83 paths between them. r²SCAN then made 24 relaxations, screened the saddles that could matter by single points, and made 14 climbing-image elastic bands, from bent starts. No saddle's vibrations were calculated. The search allows one vacancy, within 5.3 Å of the guest, and at most one host atom on a wrong site, so it leaves out clusters of vacancies. This is diffusion through the perfect lattice, while in a real film grain boundaries are often much faster.", "definitions": "The migration barrier is the highest saddle of the lowest path found on which the guest can travel without end, over the defect's lowest form. The pair has to travel as a whole, so the vacancy must also get round the guest, or leave it and come back. A binding energy is positive where the two attract. The activation energies are the highest saddle over the lone guest on its site, with and without the cost of making the vacancy, and hold at low temperature while few guests are paired. But where a vacancy costs less than the binding energy, most guests on these sites are paired in equilibrium, so the one with equilibrium vacancies counts from the pair, and equals the migration barrier. Clusters aren't allowed for. A guest that prefers another sort of site has to pay that difference too. A removed host atom goes to a reservoir at either of two limits. Each is where the host meets that pure element (hexagonal close-packed Ru; diamond-cubic Si) or, if that comes first, where the other element's vacancies cost nothing. Each method has its own limits, which are named as in r²SCAN. These are outer bounds, which ignore antisites, the host's other compounds and any that the guest would form. A relaxation volume is by how much the defect would swell a free crystal, and directions are on the conventional cell's three axes.", "known_errors": "Against measurements, the main method's activation energies with equilibrium vacancies, taken at a pure element's chemical potential or midway between the two and not at these records' narrower limits, were 51% off on average (2.25 eV, and at worst 101% too high, for Mo in MoSi₂) for 10 cases in TiC, ZrC, NbC, NiAl, MoSi₂, TiSi₂, CoSi₂ and TiN, and 9 were too high. That misses our mark for the values. The other functionals erred alike. The cell's size and the search's limits explain a part. The rest, which wasn't tested, is probably that real samples are off stoichiometry, and diffuse by clusters of defects or along boundaries. So diffusion in a real film may be many decades faster. The barrier wasn't checked apart from the other terms. In tests, a final mesh 1.6 times as dense moved 9 barriers by 0.01 eV on average (0.4% of their size, and 0.03 eV at most), and 21 vacancies' formation energies by 0.03 eV on average (1.4% of their size, and 0.13 eV at most). Cells of twice the size moved 14 barriers by 0.09 eV on average (3.0% of their size, and 0.39 eV at most), and 12 vacancies' formation energies by 0.07 eV on average (2.3% of their size, and 0.29 eV at most). VASP in our DFT code's place moved 7 barriers by 0.01 eV on average (0.3% of their size, and 0.02 eV at most), and 4 vacancies' formation energies by 0.01 eV on average (0.3% of their size, and 0.02 eV at most). The search can miss a lower path or form. Of 53 routes that a test searched again, twice as hard and with other potentials, 4 ended with a saddle or a resting form over 0.1 eV lower, and 2 with one that much higher, by up to 23% of the barrier. Binding energies are less sure in proportion. The denser mesh moved 7 of them by 0.03 eV on average (9% of their size, and 0.06 eV at most), and the larger cells moved 10 by 0.04 eV (10%, and 0.14 eV at most).", "doubts": ["Some of these results are doubtful; see the notes after them."], "host": {"name": "CsCl-type RuSi", "structure": "CsCl type", "space_group": "Pm-3m (221)", "r²SCAN lattice constants, Å": [2.914, 2.914, 2.914], "r²SCAN bulk modulus, GPa": 279, "supercell": "108 sites, at least 12.36 Å from their images", "formation energy, eV per atom": {"r²SCAN": -0.65, "PBEsol": -0.71, "RPBE": -0.6, "optB86b-vdW": -0.59}, "r²SCAN mean Bader charges, e": {"Ru": -0.78, "Si": 0.78}, "r²SCAN chemical potentials, in eV from the pure elements'": {"Si-rich": {"Ru": -1.3, "Si": 0.0}}}, "values": {"migration barrier, eV": {"r²SCAN": 3.26, "PBEsol": 3.24, "RPBE": 2.86, "optB86b-vdW": 2.89}, "vacancy's formation energy, eV": {"against pure Si": {"PBEsol": 0.92, "RPBE": 0.47, "optB86b-vdW": 0.6}, "Ru-rich (where Si vacancies cost nothing)": {"r²SCAN": 0.0, "PBEsol": 0.0, "RPBE": 0.0, "optB86b-vdW": 0.0}, "Si-rich": {"PBEsol": 0.92, "RPBE": 0.47, "optB86b-vdW": 0.6}}, "activation energy with equilibrium vacancies, eV": {"Ru-rich (where Si vacancies cost nothing)": {"r²SCAN": 3.26, "PBEsol": 3.24, "RPBE": 2.86, "optB86b-vdW": 2.89}, "Si-rich": {"r²SCAN": 3.36, "PBEsol": 3.95, "RPBE": 3.12, "optB86b-vdW": 3.26}}, "binding energy of the lowest pair, eV": {"r²SCAN": 0.18, "PBEsol": 0.21, "RPBE": 0.22, "optB86b-vdW": 0.24}, "activation energy at a fixed concentration of vacancies, eV": {"r²SCAN": 3.08, "PBEsol": 3.03, "RPBE": 2.64, "optB86b-vdW": 2.66}, "r²SCAN binding energy of a pair 5.05 Å apart, eV": 0.14, "the path's highest hop that moves the guest": {"in which": "the guest moves 2.09 Å", "its top over the lowest pair, eV": {"r²SCAN": 2.49, "PBEsol": 2.24, "RPBE": 2.08, "optB86b-vdW": 2.11}}, "directions": "That barrier is for travel in all three dimensions."}, "rates": {"about": "Each is log₁₀ of a rate in s⁻¹, as ν exp(−E/kT) with that functional's energy. ν is 6.9 THz, the frequency in a sine-shaped well of the limiting hop's r²SCAN height, length and mass. That leaves out the entropy and the number of equivalent hops, which can add two or more decades, and an error of 0.1 eV is 0.75 decades at 400 °C.", "one pair's passages over the highest saddle": {"100 °C": {"r²SCAN": -31.2, "PBEsol": -30.9, "RPBE": -25.8, "optB86b-vdW": -26.2}, "400 °C": {"r²SCAN": -11.6, "PBEsol": -11.4, "RPBE": -8.6, "optB86b-vdW": -8.8}, "800 °C": {"r²SCAN": -2.5, "PBEsol": -2.4, "RPBE": -0.6, "optB86b-vdW": -0.8}}}, "the lowest form, in r²SCAN": {"form": "The guest is on a site of Si, 0.04 Å from its centre. Empty site: Si (4.1 Å from the guest).", "guest's nearest atoms' distances, Å": {"Ru": [2.54, 2.54, 2.57, 2.57, 2.57, 2.57, 2.59, 2.6], "Si": [2.9, 2.9, 2.92, 2.92, 2.95, 2.95]}, "guest's Bader charge, e": 0.98, "guest's Bader volume, Å³": 11.6, "guest's moment, μB": 0.0, "relaxation volume, Å³": 0.4, "atoms around the guest (x y z from it, Å)": "Ru 1.43 1.54 1.43; Ru 1.43 -1.54 1.43; Ru 1.46 1.48 -1.52; Ru -1.51 1.48 1.46; Ru -1.51 -1.48 1.46; Ru 1.46 -1.48 -1.52; Ru -1.51 1.48 -1.51; Ru -1.51 -1.48 -1.51; Si 0.07 0.00 2.90; Si 2.90 0.00 0.07; Si -0.01 2.92 -0.01; Si -0.01 -2.92 -0.01; Si -0.03 0.00 -2.94; Si -2.95 0.00 -0.03"}, "the highest saddle, in r²SCAN": {"on a hop in which": "an atom of Si moves 2.79 Å", "that atom's nearest atoms' distances, Å": {"Ru": [2.18, 2.23, 2.23], "Mo": [2.27]}, "guest's nearest atoms' distances, Å": {"Si": [2.27, 2.47, 2.51, 2.52, 2.55, 2.55], "Ru": [2.44, 2.92, 2.93, 2.95]}, "guest's Bader charge, e": 0.08, "guest's Bader volume, Å³": 14.2, "guest's moment, μB": 0.04, "relaxation volume, Å³": 8.3, "atoms around the guest (x y z from it, Å)": "Si -1.61 0.01 -1.61; Ru 1.37 1.49 1.37; Si 1.42 -1.45 1.41; Si -1.55 -1.46 1.34; Si 1.34 -1.46 -1.55; Si -1.54 1.53 1.34; Si 1.34 1.53 -1.54; Ru 2.92 0.00 -0.12; Ru -0.11 0.00 2.93; Ru -0.04 -2.95 -0.04; Ru -0.08 3.05 -0.08; Ru -3.13 0.04 0.03; Ru 0.02 0.04 -3.13"}, "path": {"about": "Energies here are r²SCAN's with the quicker settings, over form A, which is the lowest with the final ones. These hops can be repeated without end, and each round advances the guest by 4.12 Å along [0 1 -1] on average.", "forms": {"A": {"energy, eV": 0.0, "form": "The guest is on a site of Si, 0.04 Å from its centre. Empty site: Si (4.1 Å from the guest)."}, "B": {"energy, eV": 0.04, "form": "The guest is on a site of Si, 0.08 Å from its centre. Empty site: Si (2.8 Å from the guest)."}, "C": {"energy, eV": 1.92, "form": "The guest is on a site of Si, 0.47 Å from its centre. Empty or shared sites: Ru (2.1 Å from the guest), Si (3.7 Å from the guest). An atom of Ru (3.0 Å from the guest) lies off the sites, 2.42 Å from an atom of Si."}, "D": {"energy, eV": 1.36, "form": "The guest is on a site of Ru, 0.04 Å from its centre. Empty or shared site: Si (2.6 Å from the guest). An atom of Ru (2.4 Å from the guest) stands on a site of Si."}, "E": {"energy, eV": 1.16, "form": "The guest is on a site of Ru, 0.07 Å from its centre. Empty or shared site: Si (2.5 Å from the guest). An atom of Ru (2.4 Å from the guest) stands on a site of Si."}}, "hops": [{"from": "A", "to": "B", "in which": "an atom of Si moves 2.74 Å", "top, eV": 1.84}, {"from": "B", "to": "A", "in which": "an atom of Si moves 2.74 Å", "top, eV": 1.84}, {"from": "A", "to": "C", "in which": "an atom of Ru moves 1.81 Å", "top, eV": 2.25}, {"from": "C", "to": "D", "in which": "the guest moves 2.09 Å", "top, eV": 2.47}, {"from": "D", "to": "E", "in which": "an atom of Si moves 2.79 Å", "top, eV": 3.3}, {"from": "E", "to": "D", "in which": "an atom of Si moves 2.79 Å", "top, eV": 3.3}, {"from": "D", "to": "C", "in which": "the guest moves 2.09 Å", "top, eV": 2.47}, {"from": "C", "to": "A", "in which": "an atom of Ru moves 1.81 Å", "top, eV": 2.25}]}, "notes_on_the_results": {"doubts": ["A host atom's hop limits the path, and atoms can take wrong sites well under its top. Cycles with two host atoms on wrong sites weren't tried, so the barrier is an upper bound."]}, "run_times": ["r²SCAN relaxation of the perfect supercell, in our DFT code (108 atoms): 90 s on 16 vCPUs (Intel Xeon).", "r²SCAN single points at the full cutoff, on the fine mesh with a search for lower electronic states, and on the coarse mesh, in our DFT code, 8 runs (107 to 108 atoms): 31 to 62 s each on one H100.", "single points in PBEsol, RPBE, optB86b-vdW, in our DFT code, 4 runs (107 to 108 atoms): 11 to 70 s each on one H100.", "relaxations of a reference crystal or molecule in each functional, in our DFT code, 8 runs (1 to 8 atoms): 5 to 13 s each on 8 vCPUs (AMD EPYC).", "a search for forms and paths with the learned potential PET-OMat-S 1.0, which only proposes structures (107 atoms): 1,412 s on 8 vCPUs (AMD EPYC).", "a stretch of the search for the lowest path, which is many r²SCAN relaxations and elastic bands, in our DFT code (107 atoms): 781 s on one H100.", "a search for single sites' forms with the learned potential PET-OMat-S 1.0, which only proposes structures, 2 runs (107 to 108 atoms): 52 to 144 s each on 4 vCPUs (Intel Xeon).", "r²SCAN relaxations of one site, in our DFT code, 2 runs (107 to 108 atoms): 81 to 220 s each on 8 vCPUs (AMD EPYC)."]}